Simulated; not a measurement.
{"formula": "Sc6Zn5", "space_group": "Immm", "property": "optical response and colour of a metal", "method": {"name": "r²SCAN", "program": "dft", "known_error": "In our tests on 21 metals, its reflectance near 633 nm missed the measured one by 4 percentage points in the median, but by 19 to 28 in copper, TiN and AuAl₂, and in an earlier test by 38 in VN."}, "notes": ["The spectrum is that of independent particles, without local fields or spin–orbit coupling. The free electrons' damping isn't calculated, but taken as 0.1 eV. The transitions between bands are smeared by 0.1 eV, and their lifetimes, which would smooth peaks and dips, are left out.", "A reflectance is a flat surface's at normal incidence, and the colour is that of its mirror reflection in daylight. They and ε are means over polarisations. The film is free-standing and has that mean ε, and the sunlight is AM1.5G. The sphere is far smaller than the wavelength, and a value for a range is a mean over photon energy. The dip is the lowest clear local minimum from 390 to 750 nm, and its place is only rough.", "The lowest plasmon is taken as the first energy at which ε₁ rises through zero with an ε₂ under 2, or under 5 if that zero is sharp. The strongest peak of energy loss can lie far higher. Over 8 eV ε₁ often grazes zero, so the plasmon can be many eV wide, and another zero could have counted. Its energy hasn't been tested against measurement."], "values": {"unscreened_plasma_energy_of_free_electrons_eV": 2.9, "least_unscreened_plasma_energy_over_polarisations_eV": 2.84, "polarisation_of_plasmon_and_onset": "none, as they are those of the mean ε", "lowest_plasmon_eV": 13.17, "interband_onset_eV": null, "reflectance_percent": {"450 nm": 49, "550 nm": 47, "633 nm": 45, "650 nm": 46}, "permittivity_at_633_nm": {"ε1": 1.6, "ε2": 13}, "dip_in_reflectance": {"wavelength_nm": 610, "reflectance_percent": 44}, "interband_ε2": {"0.5 eV": 63, "0.75 eV": 33, "1 eV": 23, "1.25 eV": 18, "1.5 eV": 17, "2 eV": 13, "3 eV": 11, "5 eV": 6.9}, "colour_CIELAB": {"L*": 74, "a*": -1, "b*": -3, "C*": 3}, "sunlight_absorbed_by_an_opaque_piece_percent": 47, "daylight_through_a_10_nm_film_percent": 30, "width_of_hyperbolic_range_eV": 0.0, "absorption_of_a_small_sphere_in_water_um2_per_um3": {"400 to 700 nm": 19, "700 to 1350 nm": 7.9}, "mean_interband_ε2_from_800_to_2500_nm": 27}, "structure": {"cell": {"a": 4.608, "b": 6.761, "c": 13.848}, "sites": [["Sc", "4g", 0, 0.2593, 0], ["Sc", "8l", 0, 0.2426, 0.3396], ["Zn", "2b", 0, 0.5, 0.5], ["Zn", "4i", 0, 0, 0.1698], ["Zn", "4j", 0.5, 0, 0.3245]], "relaxed_in": "r²SCAN", "starting_structure": "a calculated one from the Alexandria database"}, "ground_state": {"method": "r²SCAN", "program": "dft", "energy_above_hull_meV_per_atom": 92, "magnetic_order": "none"}, "notes_on_the_results": {"notes": ["The free electrons' plasma energy is 2.90 eV (2.8 along a, 2.9 along b and 2.9 along c). The mean ε₁ first rises through zero at 1.76 eV, but with an ε₂ of 15 that is too damped to count as a plasmon. The lowest zero that is sharp, or has little loss, is the plasmon at 13.17 eV.", "Up to 8 eV, the mean ε₂ of the transitions between bands has a local peak of 8.8 at 6.0 eV. It is already over 1 at 0.3 eV, the lowest energy that is looked at, so no onset is given. A clear window, in which it stays under 1 just above the plasmon, is looked for only where the plasmon lies under 5 eV.", "At 633 nm, depending on the polarisation, it reflects 45% along a, 46% along b and 44% along c, a contrast of 2 points.", "The absorption of a small sphere of it in water has no strong, clear peak between 0.5 and 5 eV, but rises to 57 μm² per μm³ by 5 eV. The sphere's plasmon needs ε₁ near −3.5 and a small ε₂.", "From 3.66 eV to 4.64 eV, ε₁ is negative for one polarisation and positive for another, and that is the widest of several such stretches. But to count as hyperbolic it has to be larger in size than ε₂ in both, and no such range is 0.05 eV wide. Within that stretch it comes nearest at 4.48 eV, where ε is −0.71 + 6.7i along a, 0.78 + 6.9i along b and −0.30 + 6.6i along c."]}, "run_times": {"this_property": ["r²SCAN single point with independent-particle optics (11 atoms, 320 k-points, 160-point k-mesh for the optics, 158 bands, k·p interpolation between the k-points): 1.7 min on 4 vCPUs (AMD EPYC)."]}}